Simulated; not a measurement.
{"formula": "RbNa2In3Br6", "space_group": "C2/m", "property": "effective masses", "method": {"name": "r²SCAN+rVV10 without spin–orbit coupling or phonons, as the bare bands' conductivity masses, averaged over each edge's carriers at 300 K", "program": "The DFT code and BoltzTraP2 26.3.1", "known_error": "We have no test on bands as narrow as its holes', whose masses depend strongly on the functional, and whose real carriers often hop as small polarons, while in our tests the electrons' masses of 12 semiconductors were 8% off HSE06's."}, "notes": ["A carrier's mass is the harmonic mean over directions.", "The distance to the next band is the least at one k-point, among the states within 0.1 eV of the edge.", "Spin–orbit coupling on its heavy atoms can change the masses markedly.", "Coordinates of k are in the reciprocal axes of the conventional cell.", "The remaining notes are on the crystal's structure and ground state.", "The gap of a halide in r²SCAN+rVV10 is typically 25 to 35% too narrow, by our tests."], "structure": {"cell": {"a": 19.851, "b": 4.458, "c": 9.126, "beta": 102.05}, "sites": [["Rb", "2a", 0, 0, 0], ["Na", "4i", 0.3236, 0, 0.6566], ["In", "2c", 0, 0, 0.5], ["In", "4i", 0.3365, 0, 0.1752], ["Br", "4i", 0.1749, 0, 0.5751], ["Br", "4i", 0.1839, 0, 0.1192], ["Br", "4i", 0.47, 0, 0.7291]], "relaxed_in": "r²SCAN+rVV10", "starting_structure": "a calculated one from the Alexandria database"}, "values": {"electron_mass_mₑ": 0.8, "electron_masses_by_direction_mₑ": {"along b": 0.66, "at 4° from c": 0.71, "at 4° from the normal to the bc plane": 1.2}, "electron_density_of_states_mass_mₑ": 1.1, "effective_density_of_conduction_states_at_300_K_per_cm3": 2.9e+19, "conduction_bottom_at": "zone-boundary point k = (1, 0, −0.5)", "distance_to_the_next_conduction_band_eV": 0.15, "hole_mass_mₑ": 3.1, "hole_masses_by_direction_mₑ": {"at 13° from [10−1]": 2.3, "along b": 2.9, "at 28° from [101]": 5.4}, "hole_density_of_states_mass_mₑ": 4.1, "effective_density_of_valence_states_at_300_K_per_cm3": 2.1e+20, "valence_top_at": "zone-boundary point k = (1, 0, −0.5)", "distance_to_the_next_valence_band_eV": 0.24}, "ground_state": {"method": "r²SCAN+rVV10", "program": "dft", "energy_above_hull_meV_per_atom": 61, "magnetic_order": "none"}, "run_times": {"this_property": ["r²SCAN+rVV10 single point with band energies, 5 runs (12 atoms, 24 k-points): from 8 s (bands at 48 k-points) to 29 s (bands at 320 k-points) on 16 vCPUs (Intel Xeon), summing to 89 s.", "BoltzTraP2, band interpolation and Boltzmann transport (12 atoms, 5 bands, 546 irreducible k-points): 4 s on 4 vCPUs (AMD EPYC).", "Together these used 24 vCPU-minutes."]}}